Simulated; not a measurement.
{"formula": "CdZn2Te3", "space_group": "Cc", "property": "point defect", "of": {"defect": "Te on Zn's site", "site": ["Zn", "4a", 0.0006, 0.4169, 0.0019]}, "method": {"name": "r²SCAN+rVV10 supercell at one k-point, searched from several starting structures in PBEsol, corrected for its size, and set against HSE06's band edges", "program": "VASP 6.6.1, with our DFT code for the band edges and the permittivity, and pydefect 0.10.1 for the correction"}, "notes": ["Charges from +4 to −2 were calculated, in a supercell of 48 atoms whose images lie 11.6 Å apart. There, at one mean-value k-point, away from Γ, VASP relaxed 29 defect structures with PBEsol, and then, with r²SCAN+rVV10, the best at each charge that the defect held. A relaxation stops, often at its first step in the second functional, once it is predicted to gain under 4 meV more in the first or 8 meV in the second, and that gain is counted. One that runs out of steps may have up to 50 meV left. The size correction (after Kumagai and Oba) uses a static permittivity of 10.4 to 10.5 by axis. Of two sites it is on the one that is lowest at a charge of +4, by 0.01 eV in PBEsol. Its other charges were started only there, and on another site its levels may differ.", "The remaining notes are on the crystal's structure and ground state.", "The gap in r²SCAN+rVV10 is typically 20 to 30% too narrow, by our tests.", "With spin–orbit coupling a gap in r²SCAN+rVV10 is usually too narrow, so it needn't be nearer the real one than the gap without."], "caution": "Some of these results are doubtful; see the notes after them.", "structure": {"cell": {"a": 7.614, "b": 13.23, "c": 7.596, "beta": 109.18}, "sites": [["Cd", "4a", 0, 0.086, 0], ["Zn", "4a", 0.0006, 0.4169, 0.0019], ["Zn", "4a", 0.0008, 0.2542, 0.5026], ["Te", "4a", 0.1092, 0.4183, 0.3699], ["Te", "4a", 0.133, 0.2598, 0.8716], ["Te", "4a", 0.1357, 0.0927, 0.3904]], "relaxed_in": "r²SCAN+rVV10", "starting_structure": "a calculated one from the Alexandria database"}, "values": {"host_band_gap_eV": 2.01, "stable_charges": [2, 1, 0, -1, -2], "transition_levels": [{"charges": "+2/+1", "above_valence_band_eV": 0.17, "below_conduction_band_eV": 1.84}, {"charges": "+1/0", "above_valence_band_eV": 0.59, "below_conduction_band_eV": 1.43}, {"charges": "0/-1", "above_valence_band_eV": 1.33, "below_conduction_band_eV": 0.68}, {"charges": "-1/-2", "above_valence_band_eV": 1.57, "below_conduction_band_eV": 0.44}], "formation_energy_with_fermi_level_at_valence_band_top_eV": {"+2": 1.16, "+1": 1.33, "0": 1.92, "-1": 3.24, "-2": 4.81}, "formation_energy_with_fermi_level_in_mid_gap_eV": 1.92, "growth_for_these_energies": {"favours_the_defect": "most", "chemical_potentials_from_elements_at_0_K_eV": {"Te": 0.0, "Zn": -1.07}, "in_equilibrium_with": ["the phases into which the crystal would decompose, in its place", "elemental Te", "solid ZnTe from the Materials Project"]}, "opposite_growth": {"chemical_potentials_from_elements_at_0_K_eV": {"Te": -1.03, "Zn": -0.04}, "in_equilibrium_with": ["the phases into which the crystal would decompose, in its place", "elemental Cd", "solid CdTe from the Materials Project", "solid ZnTe from the Materials Project"], "adds_to_formation_energy_eV": 2.07}, "unpaired_electrons": {"+2": 0, "+1": 1, "0": 0, "-1": 1, "-2": 0}, "capture_of_a_carrier": {"charge_before": -1, "captures": "hole", "zero_phonon_line_eV": 1.33, "relaxation_energy_eV": 0.61, "mean_phonon_energy_meV": null, "huang_rhys_factor": null, "classical_barrier_to_nonradiative_capture_eV": null, "emission_peak_if_radiative_eV": 0.71, "emission_width_at_300_K_eV": 0.42}}, "ground_state": {"method": "r²SCAN+rVV10", "program": "our DFT code", "energy_above_hull_meV_per_atom": 5, "magnetic_order": "none"}, "notes_on_the_results": {"notes": ["Aligned by the mean electrostatic potential, HSE06's valence-band top lies 0.25 eV below r²SCAN+rVV10's, and its conduction-band bottom 0.21 eV above r²SCAN+rVV10's, whose gap is 1.56 eV with the supercell's settings. These values leave out spin–orbit coupling, which narrows the ground state's gap by 0.27 eV. Unless it is said below, a deep level stays put while those edges move, so its depth changes by that edge's shift.", "At a charge of +2, it has 4 Te at 2.92 to 2.99 Å, where Zn had 4 Te at 2.64 Å. At a charge of +1, with one unpaired electron and 80% of the atoms' spin on two Te, it has 4 Te at 2.88 to 3.36 Å, where Zn had 4 Te at 2.64 Å, and lies 0.8 Å off the site. At a charge of 0, it has 3 Te at 2.86 to 2.94 Å, where Zn had 4 Te at 2.64 Å (of which 1 Te is now 3.61 Å away), and lies 1.0 Å off the site. At a charge of −1, with one unpaired electron and 51% of the atoms' spin on one Te, it has 3 Te at 2.79 to 3.24 Å and 1 Cd at 3.01 Å, where Zn had 4 Te at 2.64 Å (of which 1 Te is now 3.63 Å away), and lies 1.4 Å off the site, and one Te atom has moved 1.1 Å away from the defect's site. At a charge of −2, it has 2 Te at 2.76 to 3.07 Å and 1 Cd at 2.85 Å, where Zn had 4 Te at 2.64 Å (of which 2 Te are now 3.63 to 3.69 Å away), and lies 1.6 Å off the site, and one Te atom has moved 1.2 Å away from the defect's site.", "These energies put the crystal 5 meV per atom above its competing phases of other formulas, which is within the functional's error, so it is taken as level with them, which narrows the chemical potentials' range or fixes them.", "At a charge of −1 the defect can capture a hole from the valence-band top, which frees 1.33 eV. The atoms then rearrange, by 21.8 amu^½ Å in mass-weighted distance, and give 0.61 eV to phonons, so the emission peaks at 0.71 eV. Of that relaxation, 0.06 eV is the correction for the cell's size, mostly for the ions' polarisation beyond it. The motion and its forces are only those within the cell. An atom moves by 1.5 Å or more, so that distance is too long if a like site lies nearer. By the forces that set off that motion, the phonons' mean energy is 9 meV, and so the Huang–Rhys factor is 65. That makes the band 0.18 eV wide at half its height in the cold, and 0.42 eV at 300 K. The two states' parabolas cross 0.21 eV up, which is the classical barrier to capture without light. Any error in HSE06's gap passes into these energies. One pair of parabolas doesn't describe so long a move, so the phonons' energy, the Huang–Rhys factor and the barrier can't be trusted. In our tests in GaN, this method's emission peaks were 0.15 to 0.9 eV too low.", "That near the valence-band top, and at so high a charge, (+2/+1) may not lie in the gap at all, given the error of the correction for the cell's size.", "The level (+2/+1) lies inside r²SCAN's own valence band, and would leave the gap if it moved with that edge to HSE06's. Only the nearest neighbours are listed, so longer bonds may be left out."], "on_the_method": {"known_error": "This sort of defect wasn't checked systematically, but donors' levels deeper than 0.1 eV were 0.4 eV from measured ones on average, and anion vacancies' 0.6 eV; formation energies were 0.5 eV off for Schottky and Frenkel pairs, nearly all in halides, and a like calculation of neutral oxygen vacancies was 0.8 eV off."}}, "run_times": {"this_property": ["Our DFT code, r²SCAN single point, 2 runs (12 atoms): 14 s (3×3×3 k-mesh) and 1.9 min (5×5×5 k-mesh) on 4 vCPUs.", "Our DFT code, r²SCAN single point with band energies (12 atoms, 3×3×3 k-mesh, bands at 72 k-points): 14 s on 16 vCPUs (AMD EPYC).", "Our DFT code, r²SCAN single point with band energies (12 atoms, 3×3×3 k-mesh, bands at 5 k-points): 17 s on 4 vCPUs (Intel Xeon Platinum 8488C).", "Our DFT code, HSE06 single point (12 atoms, 3×3×3 k-mesh): 80 s on 16 vCPUs (Intel Xeon).", "Our DFT code, r²SCAN single point with band energies (12 atoms, 4×4×4 k-mesh, bands at 4 k-points): 27 s on 4 vCPUs (Intel Xeon Platinum 8488C).", "Our DFT code, r²SCAN DFPT Γ-point phonons, permittivity and Born charges with their ground state (12 atoms, 36 k-points, 135-point k-mesh for the density and further k-points of its own for the field's response): 2.5 min on 16 vCPUs (AMD EPYC).", "pydefect, finite-size charge corrections, 28 runs: 1 to 3 s each on 4 vCPUs (AMD EPYC), summing to 59 s.", "Its runs, timed or not, include those on the perfect crystal, and any on an element, but not those behind its hull of competing phases."]}}